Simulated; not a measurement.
{"formula": "MgGa2Br2Cl6", "space_group": "P-3", "property": "band gap", "method": {"name": "HSE06, without phonons or spin–orbit coupling, but for the values that name the coupling", "program": "dft"}, "notes": ["HSE06's band edges were sought on its k-mesh, at points where the ground state's bands lie at or near their edges, and where its own levels pointed to a narrower gap. So a place that symmetry doesn't fix is usually taken from those bands, and is only rough.", "Coordinates of k are in the reciprocal axes of the conventional cell."], "values": {"band_gap_eV": 4.59, "gap_type": "indirect", "valence_top_at": "near k = (0.67, −0.33, 0.21)", "conduction_bottom_at": "Γ", "least_direct_gap_eV": 4.77, "least_direct_gap_at": "Γ", "band_gap_with_spin_orbit_eV": 4.57}, "structure": {"cell": {"a": 6.152, "c": 10.577}, "sites": [["Mg", "1a", 0, 0, 0], ["Ga", "2d", "1/3", "2/3", 0.2155], ["Br", "2d", "1/3", "2/3", 0.428], ["Cl", "6g", -0.0034, 0.3295, 0.1387]], "relaxed_in": "r²SCAN+rVV10", "starting_structure": "a calculated one from the Alexandria database"}, "ground_state": {"method": "r²SCAN+rVV10", "program": "dft", "energy_above_hull_meV_per_atom": 39, "band_gap_eV": 3.84, "magnetic_order": "none"}, "notes_on_the_results": {"notes": ["The gap with spin–orbit coupling is HSE06's, less the 0.02 eV that the coupling takes from the gap in r²SCAN on this structure."], "on_the_method": {"known_error": "In our tests on ten ionic halides to which it gave 4 to 6 eV, HSE06 was 1.1 to 2.6 eV narrower than the measured band gap."}}, "run_times": {"this_property": ["HSE06 single point with band energies (11 atoms, 18 k-points, bands at 4 k-points): 28 s on 16 vCPUs (Intel Xeon).", "r²SCAN single point, 2 runs (11 atoms): 6 s (36 k-points) and 21 s (150 k-points) on 4 vCPUs (Intel Xeon).", "r²SCAN single point with band energies, 3 runs (11 atoms, 36 k-points): from 16 s (bands at 25 k-points) to 24 s (bands at 51 k-points) on 4 vCPUs (Intel Xeon), summing to 56 s.", "r²SCAN+SOC single point with band energies (11 atoms, 36 k-points, with a search for the band edges over many further k-points): 21 s on 16 vCPUs (Intel Xeon).", "Together these used 19 vCPU-minutes.", "Of these, the runs added for a study of the band edges with spin–orbit coupling (methods run: r²SCAN, r²SCAN+SOC) used 11 vCPU-minutes.", "A calculation may also rest on runs that weren't added for it."]}}